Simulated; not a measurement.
{"formula": "La6N4Te", "space_group": "Cmcm", "property": "relaxed structure and formation energy", "method": {"name": "r²SCAN", "program": "dft", "known_error": "On compounds other than oxides and halides in our tests, it missed measured formation enthalpies by 0.06 eV per atom and volumes by 1.6% on average. Its competing phases and elements may have used any of our builds. Put on one zero, their energies agreed within 0.13 meV per atom in nine of ten, but about one magnetic run in fifty ended in another state."}, "notes": ["A learned potential took the relaxation's first steps, and DFT finished it. No distortion of lower symmetry was looked for, except any that an order of spins or orbitals brings, so the crystal may be unstable against one.", "The states at the Fermi level are averaged over about 0.1 eV.", "A label such as La1 counts that element's sites, in the structure's order.", "The formation energy is relative to double hcp La, N₂ molecules and trigonal Te.", "Our list of phases has no other structure of this formula, so none was compared."], "values": {"formation_energy_eV_per_atom": -1.435, "energy_above_hull_meV_per_atom": 42, "cohesive_energy_eV_per_atom": 5.53, "band_gap_eV": 0.0, "states_at_fermi_level_per_eV_per_atom": 0.25, "unenhanced_sommerfeld_coefficient_mJ_per_K2_per_mol_of_atoms": 0.58, "density_g_per_cm3": 6.87, "volume_Å3_per_atom": 22.34, "magnetic_order": "antiferromagnetic", "kind_of_order_is_decided_in_this_method": true, "net_moment_μB_per_formula_unit": 0.0, "formation_energy_with_spin_orbit_eV_per_atom": -1.435, "band_gap_with_spin_orbit_eV": 0.0, "states_at_fermi_level_with_spin_orbit_per_eV_per_atom": 0.25, "dimensions_of_bonding": 3, "is_polar": false, "nearest_neighbours_Å": {"La–N": 2.46, "La–Te": 3.21}, "neighbours": {"La1": "6 N (2 at 2.65 and 4 at 2.76 Å) and 12 La at 3.49 to 3.90 Å [LaN₆ octahedron]", "La2": "2 N at 2.62 Å (151° apart), 3 Te (2 at 3.21 and 1 at 3.77 Å) and 6 La (4 at 3.62 and 2 at 3.90 Å)", "La3": "5 N (1 at 2.46, 2 at 2.71 and 2 at 2.81 Å), 10 La at 3.57 to 3.90 Å and 1 Te at 3.75 Å [LaN₅Te octahedron, uneven bonds, angles 86 to 93°]", "La4": "3 N (1 at 2.48 and 2 at 2.51 Å), 2 Te at 3.31 Å and 9 La at 3.49 to 3.90 Å", "N1 and N2": "6 La at 2.46 to 2.81 Å", "Te": "9 La (6 at 3.21 to 3.31 and 3 at 3.75 to 3.77 Å)"}, "lowest_mixture_of_other_formulas": [{"formula": "La4N3", "space_group": "R-3m", "share_of_atoms": 0.636, "formation_energy_eV_per_atom": -1.336, "structure_is_from": "OQMD"}, {"formula": "La2NTe", "space_group": "P4/nmm", "share_of_atoms": 0.364, "formation_energy_eV_per_atom": -1.723, "structure_is_by_analogy": true}], "energy_above_that_mixture_meV_per_atom": 42}, "structure": {"cell": {"a": 3.902, "b": 12.637, "c": 19.936}, "sites": [["La", "4a", 0, 0, 0], ["La", "4c", 0, 0.1315, 0.25], ["La", "8f", 0, 0.2783, 0.5759], ["La", "8f", 0, 0.4593, 0.1426], ["N", "8f", 0, 0.0801, 0.1228], ["N", "8f", 0, 0.3566, 0.0368], ["Te", "4c", 0, 0.8335, 0.25]], "relaxed_in": "r²SCAN", "before_relaxation": {"source": "a calculated one from the Alexandria database", "space_group": "Cmcm", "cell": {"a": 3.896, "b": 12.617, "c": 19.937}, "sites": [["La", "4a", 0, 0, 0], ["La", "4c", 0, 0.1301, 0.25], ["La", "8f", 0, 0.2781, 0.576], ["La", "8f", 0, 0.4588, 0.1426], ["N", "8f", 0, 0.0797, 0.1233], ["N", "8f", 0, 0.3561, 0.0375], ["Te", "4c", 0, 0.8328, 0.25]]}}, "notes_on_the_results": {"notes": ["The values with spin–orbit coupling rest on a further run, with no atom moved and the spins started along c. All the others leave it out. The coupling's change in the states at the Fermi level is only rough, above all near a band's edge, since its tetrahedra aren't corrected for the bands' curvature.", "The hull is built from a list of measured and predicted phases of these elements, in the same method. Most of those were relaxed by a learned potential and then loosely by DFT, which in a few left the potential's cell as it was. Unlike the crystal, the competing phases and elements weren't searched for opposed orders of spins that no one atom holds, which could lower some of them.", "Through its 2 to 6 N and 0 to 3 Te, each La shares edges with 10 to 12 La, and corners with 6 to 14 La (La–N/Te–La 75 to 178°).", "Each spin is spread over several atoms or lies between them. The spin density's absolute value adds up to 0.83 μB per formula unit, and the moments within atomic spheres, without their signs, to 0.21. The state that counts as parallel spins has a net moment of 0.74 μB per formula unit. DFT often gives a metal weak moments that the real one lacks, so this one's may not be real."]}, "run_times": {"relaxation_and_ground_state": ["The learned potential PET-MAD, first guess at the structure, which DFT may not use (22 atoms): 14 s on 4 vCPUs (AMD EPYC).", "r²SCAN single point (22 atoms, 24 k-points, spin-polarised): 42 s on 4 vCPUs (AMD EPYC).", "r²SCAN single point, 8 runs: from 10 s (22 atoms, 96 k-points, light settings) to 62 s (22 atoms, 216 k-points, spin-polarised) on 16 vCPUs (AMD EPYC), summing to 4.4 min.", "r²SCAN relaxation, 2 runs (22 atoms, 80 k-points): 32 s (5 steps) and 61 s (spin-polarised, 6 steps) on 16 vCPUs (AMD EPYC).", "r²SCAN single point, 15 runs (spin-polarised, light settings): from 48 s (44 atoms, 20 k-points) to 8.9 min (44 atoms, 24 k-points) on 4 vCPUs (Intel Xeon), summing to 44 min.", "r²SCAN single point, 9 runs (44 atoms, spin-polarised): from 70 s (108 k-points) to 13 min (216 k-points) on 16 vCPUs (Intel Xeon), summing to 39 min.", "r²SCAN single point, 2 runs (44 atoms, 30 k-points, spin-polarised, light settings): 38 to 45 min each on 4 vCPUs (Intel Xeon).", "r²SCAN single point with band energies (44 atoms, 108 k-points, bands at 68 k-points, spin-polarised): 6.2 min on 16 vCPUs (Intel Xeon).", "r²SCAN single point with density of states (44 atoms, 24 k-points, 192-point k-mesh for the density of states, spin-polarised): 2.5 min on 16 vCPUs (Intel Xeon).", "r²SCAN+SOC single point with density of states (44 atoms, 24 k-points, 192-point k-mesh for the density of states): 65 min on 16 vCPUs (Intel Xeon).", "Together these used 40 vCPU-hours."]}}